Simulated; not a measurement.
{"formula": "CaCoPdSi2", "space_group": "I-4m2", "property": "orbital make-up of the electronic states", "method": {"name": "r²SCAN, with Löwdin's projections of the states", "program": "our DFT code", "known_error": "In our tests on 61 crystals, our DFT code and VASP agreed within 0.05 eV on a centre and 1 point on a share nine times in ten, but another choice of orbitals often changes a share by 10 to 60% of itself, and typically moves a centre by 0.1 eV, or by 0.3 for an early metal's d and 0.7 for a metal's p."}, "notes": ["Our DFT code projects the states on free atoms' orbitals, made orthogonal by Löwdin's method, and our own script averages over energy, so counts and shares are approximate.", "A shell's centre is the mean energy of the middle 80% of its filled states, over all its element's atoms, and its marks are the means around their 10% and 90% points. Its count includes its share of the bonds, so a formally empty shell has one too.", "Energies are from the Fermi level, and states are counted down to −12 eV, or −17 for Si 3p. A shell may have gaps between its marks, so its centre is a mean and needn't be a level. Weight in a distant band can pull a mark far out, and the centre too.", "Densities of states are of both spins, and are converged to about 5%, except beside narrow peaks and in dips. Those at the Fermi level are averaged over about 0.1 eV, so beside a steep edge they take in its tail.", "The rest of the states lies in shells that aren't named, such as most elements' outer s, or in no orbital, as between the atoms. Most metals' empty p shells aren't projected on, so their neighbours' counts and shares take in part of that weight.", "The empty d shell of Ca is projected on for the shares, and not for the counts.", "The d shell of Ca is wide enough to take in part of the neighbours' states, so its weight at the Fermi level can be too high.", "The remaining notes are on the crystal's structure and ground state.", "r²SCAN puts the magnetic metals Cr, Fe and Co too low in energy beside many of their compounds, so one that has been made can seem unstable, most of all where that element is among its competing phases.", "r²SCAN can give a metal moments that are too large, or that the real one lacks, and can choose the wrong order."], "values": {"filled_shells": {"Co 3d": {"electrons_per_atom": 7.9, "centre_eV": -2.04, "lower_mark_eV": -3.7, "upper_mark_eV": -0.7}, "Pd 4d": {"electrons_per_atom": 9.3, "centre_eV": -4.38, "lower_mark_eV": -6.0, "upper_mark_eV": -2.2}, "Si 3p": {"electrons_per_atom": 3.2, "centre_eV": -3.41, "lower_mark_eV": -6.3, "upper_mark_eV": -0.8}}, "states_at_the_fermi_level_per_eV_per_atom": 0.39, "mean_states_per_eV_per_atom_in_ranges_from_the_fermi_level": {"−1.5 to 0 eV": 0.66, "−0.3 to 0 eV": 0.39, "0 to 0.3 eV": 0.41, "0 to 1.5 eV": 0.45}, "shares_at_the_fermi_level_percent": {"Co 3d": 32, "Si 3p": 31, "Ca 3d": 15, "Pd 4d": 9, "the rest": 13}, "states_at_the_fermi_level_per_eV_per_atom_of_its_element": {"Ca 3d": 0.29, "Co 3d": 0.61, "Pd 4d": 0.18, "Si 3p": 0.3}}, "structure": {"cell": {"a": 4.059, "c": 9.884}, "sites": [["Ca", "2a", 0, 0, 0], ["Co", "2c", 0, 0.5, 0.25], ["Pd", "2d", 0, 0.5, 0.75], ["Si", "4e", 0, 0, 0.3746]], "relaxed_in": "r²SCAN", "starting_structure": "a calculated one from the Open Quantum Materials Database"}, "ground_state": {"method": "r²SCAN", "program": "our DFT code", "energy_above_hull_meV_per_atom": 46, "magnetic_order": "antiferromagnetic"}, "notes_on_the_results": {"notes": ["Within 1.5 eV of the Fermi level the density of states, per eV and atom and averaged over about 0.1 eV, is highest (1.06) at −1.05 eV. Within 1.5 eV of the Fermi level it is lowest (0.33) at the upper end of that range."]}, "run_times": {"this_property": ["Our DFT code, r²SCAN single point with density of states, 2 runs (10 atoms, 294 k-points, 2,028-point k-mesh for the density of states, spin-polarised): 90 to 94 s each on 16 vCPUs (AMD EPYC).", "Of these, the runs added for the analysis of the shells (methods run: r²SCAN) used 24 vCPU-minutes.", "Of these, the runs added for the analysis of the Fermi level (methods run: r²SCAN) used 25 vCPU-minutes.", "A calculation may also rest on runs that weren't added for it."]}}